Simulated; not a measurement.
{"property": "hyperfine couplings of a paramagnetic defect, as ESR and ENDOR would see them", "host": "4H-SiC", "formula": "SiC", "defect": "vanadium (V, which isn't a vacancy) on a site of Si next to an interstitial C", "symbol": "V_Si–C_i", "charge": 1, "spin_S": "1", "lies_on": "the quasi-cubic site of Si", "method": "Every coupling is calculated by DFT, and not measured, in the plane-wave PAW program VASP 6.6.1 (a patched build), with the tensors as in Szász, Hornos, Marsman and Gali (Phys. Rev. B 88, 075202). Each is under its method's name: the screened hybrid HSE06; DD-PBE0, an unscreened hybrid with a share of 1/ε∞ = 0.151 of exact exchange (with ε∞ from r²SCAN in our DFT code); the meta-GGA r²SCAN; or the GGA PBEsol. With less exact exchange a trapped carrier tends to spread further. The cell has 160 sites, on r²SCAN's lattice from our DFT code, with the Γ point alone, a cutoff of 400 eV and the PAW files C, Si_GW and V_pv. The starting structure and the spin came from an earlier search over sites, shapes and spins, in r²SCAN and HSE06 in our DFT code. HSE06 relaxed it at that spin, aiming at forces under 0.05 eV/Å. Each method was then made self-consistent at that one structure and spin, from HSE06's orbitals. To show the one k-point's error, which is probably smaller in the hybrids, PBEsol was also run on a 2×2×2 Monkhorst–Pack mesh. The contact term includes VASP's perturbative term for the core's polarisation at C and V, which VASP finds with a GGA's potential in every method. It leaves out the frozen core's polarisation at Si. No zero-field splitting is given, since this method can't give one for spins on heavier atoms or on separate anions. The calculation is scalar-relativistic, with no spin–orbit coupling, and so has no g shift and no orbital term. It has no vibrations either. Nuclear spins, moments and abundances are from EasySpin's table, after Stone (IAEA INDC(NDS)-0658 and 0650). For V the quadrupole moment is from Stone's later table (INDC(NDS)-0833).", "lab_check": "For transition-metal guests' own nuclei, the method missed its check against 28 measured couplings: HSE06's median error in a coupling's size was 39%, with 8 within 30%. DD-PBE0's was 39%, r²SCAN's 51% and PBEsol's 48%. Even the 16 d³ and d⁵ ions of V to Fe, which have little orbital moment, were all too small in size in HSE06, by 30 to 57%. The 5 d⁷ and d⁸ ions of Co, Ni and Cu, whose orbital term is left out, were all too large, by 15 to 216%. For nuclei other than transition-metal guests' own, the method passed its check against 73 measured couplings of 45 centres: HSE06's median error in a coupling's size was 7%, with 65 within 30%. DD-PBE0's was 7%, r²SCAN's 10% and PBEsol's 19%. HSE06's median error in 16 measured quadrupole couplings' sizes was 8%, and 58 of 71 centres had the point group of their source's model. Signs weren't checked, and many of the measured values were read from abstracts or from others' tables. Another 8 measured centres have no finished calculation.", "known_error": "In tests in HSE06 on a few centres, the largest coupling of the atom with the most spin changed by up to 7% in a cell twice as large (5 centres, in SiC, AlN, Si₃N₄ and HfO₂), by up to 3% with a higher cutoff and finer grids (9 centres), and by under 1% when relaxed further (10). In the first two of those tests, weaker couplings changed by up to 11% and 6%. All of those were at the Γ point. For five more centres in smaller cells of InGaZnO₄, In₂O₃ and ZnO, three of them at a mean-value point, the higher cutoff and finer grids changed none by over 4%. In narrower gaps the spin reaches further, and the errors are larger: for Se⁺ in Si, in PBEsol, 512 sites on a mesh changed the nearest Si's coupling by about 20%, and a weaker one by over a factor of two. Each PAW file was tested on a few small radicals or free ions, against all-electron X2C in PySCF in the same functional, with the coupling's operator by our own code. Each isotope below has VASP's error in a for the worst test with s-like spin, and for the worst with pure p or d spin, whose a comes from polarisation alone, where there was such a test. Those errors are percentages of the all-electron HSE06 value, and a positive one lies on the side away from zero. With p or d spin, much of r²SCAN's and PBEsol's difference from HSE06 in a is this error in the core's treatment, so b and the atoms' spins compare the functionals more fairly. The field gradients weren't tested in that way. Quadrupole couplings of B, Zn, Ga, Ge and In may be somewhat off. Searching 61 defects again, with three times the random moves, found a lower state at 7 of their 183 stable charges (4%).", "definitions": "Couplings are for H = S·A·I, with the state's whole spin S, and include the sign of the isotope's magnetic moment. The isotropic part a is the contact term. The axial part b is half of the dipolar principal value of largest size, so an axial tensor has a + 2b along its axis and a − b across it. At g = 2, 28.0 MHz splits a line by 1 mT. Vzz is the electric field gradient's principal value of largest size, and η is |Vxx − Vyy|/|Vzz|. In the methods other than HSE06, b and Vzz are from the principal values whose axes lie nearest to HSE06's. An atom's spin is the net spin, in electrons, of all the space that is nearer to it than to any other atom, so a vacancy's is shared among its neighbours. The parts by angular momentum are those within its PAW sphere, which misses much of a diffuse orbital and can take in some of a neighbour's. Places are in Å from the defect's middle. They and the axes are in the Cartesian frame of the primitive cell below. A small v is a vacancy.", "notes": ["Another state, with S = 0, was relaxed too, and in HSE06 lies 0.06 eV above this one, which is too close to tell which is the ground state.", "In DD-PBE0, HSE06, PBEsol, PBEsol on the mesh and r²SCAN VASP's core term at a nucleus of V was far from what its d spin would give, or differed too much between the methods, so that contact term isn't given.", "Spin lies in the d shell of V. Except in high-spin d⁵ and octahedral d³, the missing orbital term can change its couplings by up to a factor of three, or even their sign."], "structure_in_HSE06": {"in_words": "One V lies 0.84 Å from a 4-fold site of Si, with 5 C at 1.75 to 2.24 Å and 3 Si at 2.58 Å. One C lies 0.91 Å from a 4-fold site of Si, with 1 C at 1.32 Å and 1 V at 1.75 Å. Those two atoms are 1.75 Å apart.", "atoms_as_element_x_y_z_spin": ["V 0.00 0.00 -0.87 0.98", "C 0.00 0.00 0.87 0.37", "C 0.00 0.00 2.19 0.09", "C 0.00 1.97 -0.76 0.07", "C 1.71 -0.99 -0.76 0.07", "C -1.71 -0.99 -0.76 0.07", "C 0.00 0.00 -3.12 0.02", "Si -1.63 0.94 2.58 0.02", "Si 1.63 0.94 2.58 0.02", "Si 0.00 -1.88 2.58 0.02", "Si 0.00 1.90 -2.62 0.02", "Si 1.64 -0.95 -2.62 0.02", "Si -1.65 -0.95 -2.62 0.02"]}, "spin_on_all_atoms_by_element": {"HSE06": {"C": 0.83, "Si": 0.19, "V": 0.98}, "DD-PBE0": {"C": 0.9, "Si": 0.21, "V": 0.9}, "r²SCAN": {"C": 0.95, "Si": 0.2, "V": 0.85}, "PBEsol": {"C": 0.98, "Si": 0.25, "V": 0.77}, "PBEsol on the mesh": {"C": 0.98, "Si": 0.26, "V": 0.76}}, "isotopes": {"⁵¹V": {"I": "7/2", "γ/2π_MHz/T": 11.213, "Q_barn": -0.052, "natural_abundance_percent": 99.75, "tests_on_radicals": {"with pure d spin": {"all_electron_a_in_HSE06_MHz": -278, "VASP's_error_percent": {"HSE06": 1, "PBEsol": 5}}}}, "¹³C": {"I": "1/2", "γ/2π_MHz/T": 10.708, "natural_abundance_percent": 1.07, "tests_on_radicals": {"with s-like spin": {"all_electron_a_in_HSE06_MHz": 288, "VASP's_error_percent": {"HSE06": 1, "r²SCAN": 9, "PBEsol": 5}}, "with pure p spin": {"all_electron_a_in_HSE06_MHz": 83.2, "VASP's_error_percent": {"HSE06": 5, "r²SCAN": 40, "PBEsol": 19}}, "VASP's_error_in_b_in_HSE06_percent": 3}}, "²⁹Si": {"I": "1/2", "γ/2π_MHz/T": -8.465, "natural_abundance_percent": 4.6832, "tests_on_radicals": {"with s-like spin": {"all_electron_a_in_HSE06_MHz": -416, "VASP's_error_percent": {"HSE06": 1, "r²SCAN": -5, "PBEsol": 2}}, "with pure p spin": {"all_electron_a_in_HSE06_MHz": -145, "VASP's_error_percent": {"HSE06": 3, "r²SCAN": -15, "PBEsol": 8}}, "VASP's_error_in_b_in_HSE06_percent": -1}}}, "about_the_shells": "No symmetry was imposed on the runs. The approximate point group has those of the crystal's operations that keep the nearby atoms within 0.07 Å (0.2 Å in a flexible network, if its bonds match), and the main spins and their couplings within 15%, in HSE06 or on a mesh if one was run. Spins and tensors are averaged over it, since the supercell and its k-point often have less symmetry than the defect. Where they split like nuclei by more than that, the group found is too low. A shell is the nuclei of one element that lie about as far from the defect's middle and whose principal values match within about 5% of the largest, by symmetry or by chance. Its values are their mean, and its place, neighbours and axis are those of one of them. Only the defect's own atoms, those with the most spin and the most strongly coupled are given, and none that lies nearly as close to the defect's image in the next cell. The values are for one frozen structure, whose spin can be gathered on fewer atoms than ESR finds. A real centre that hops or tunnels between like distortions shows their average, and one on another of the host's sites may differ.", "approximate_point_group": "C3v", "shells": [{"nucleus": "⁵¹V", "count": 1, "role": "the defect's own and the one with the most spin in HSE06", "place_Å": "0.00 0.00 -0.87", "neighbours": "5 C at 1.75 to 2.24 Å and 3 Si at 2.58 Å", "spin_on_each_atom": {"HSE06": 0.984, "DD-PBE0": 0.898, "r²SCAN": 0.849, "PBEsol": 0.771, "PBEsol on the mesh": 0.764}, "spin_in_its_sphere_in_HSE06": {"s": 0.006, "p": 0.007, "d": 0.994}, "axial_b_MHz": {"HSE06": 4.88, "DD-PBE0": 4.59, "r²SCAN": 4.31, "PBEsol": 4.32, "PBEsol on the mesh": 3.67}, "axis_of_b_in_HSE06": "0.00 0.00 1.00", "quadrupole_coupling_eQVzz/h_MHz": {"HSE06": 9.68, "DD-PBE0": 9.58, "r²SCAN": 9.49, "PBEsol": 9.35, "PBEsol on the mesh": 9.48}, "η_in_HSE06": 0.0}, {"nucleus": "¹³C", "count": 1, "role": "the defect's own", "place_Å": "0.00 0.00 0.87", "from_the_nearest_atom_with_the_most_spin_Å": 1.75, "neighbours": "1 C at 1.32 Å and 1 V at 1.75 Å", "spin_on_each_atom": {"HSE06": 0.374, "DD-PBE0": 0.392, "r²SCAN": 0.435, "PBEsol": 0.387, "PBEsol on the mesh": 0.388}, "spin_in_its_sphere_in_HSE06": {"s": 0.006, "p": 0.179}, "isotropic_a_MHz": {"HSE06": -2.04, "DD-PBE0": -0.2, "r²SCAN": 22.3}, "core's_part_of_a_in_HSE06_MHz": -19.4, "axial_b_MHz": {"HSE06": -6.82, "DD-PBE0": -7.55, "r²SCAN": -9.4, "PBEsol": -7.62, "PBEsol on the mesh": -7.68}, "principal_values_in_HSE06_MHz": [-15.7, 4.78, 4.78], "axis_of_b_in_HSE06": "0.00 0.00 1.00"}, {"nucleus": "²⁹Si", "count": 3, "place_Å": "1.63 0.94 2.58", "from_the_nearest_atom_with_the_most_spin_Å": 3.93, "neighbours": "4 C at 1.86 to 1.92 Å", "spin_on_each_atom": {"HSE06": 0.021, "DD-PBE0": 0.022, "r²SCAN": 0.023, "PBEsol": 0.025, "PBEsol on the mesh": 0.025}, "spin_in_its_sphere_in_HSE06": {"s": 0.003, "p": 0.009, "d": 0.005}, "isotropic_a_MHz": {"HSE06": -11.2, "DD-PBE0": -12.2, "r²SCAN": -14.9, "PBEsol": -12.8, "PBEsol on the mesh": -14.4}, "axial_b_MHz": {"HSE06": -1.74, "DD-PBE0": -1.8, "r²SCAN": -1.76, "PBEsol": -1.75, "PBEsol on the mesh": -1.69}, "principal_values_in_HSE06_MHz": [-14.7, -9.61, -9.39], "axis_of_b_in_HSE06": "0.83 0.48 0.28"}, {"nucleus": "²⁹Si", "count": 3, "place_Å": "0.00 1.90 -2.62", "from_the_nearest_atom_with_the_most_spin_Å": 2.58, "neighbours": "4 C at 1.85 to 1.96 Å and 1 V at 2.58 Å", "spin_on_each_atom": {"HSE06": 0.02, "DD-PBE0": 0.021, "r²SCAN": 0.021, "PBEsol": 0.025, "PBEsol on the mesh": 0.025}, "spin_in_its_sphere_in_HSE06": {"s": 0.002, "p": 0.004, "d": 0.008}, "isotropic_a_MHz": {"HSE06": -10.2, "DD-PBE0": -10.5, "r²SCAN": -9.94, "PBEsol": -11.2, "PBEsol on the mesh": -11.8}, "axial_b_MHz": {"HSE06": -1.52, "DD-PBE0": -1.56, "r²SCAN": -1.59, "PBEsol": -1.63, "PBEsol on the mesh": -1.68}, "principal_values_in_HSE06_MHz": [-13.3, -8.91, -8.55], "axis_of_b_in_HSE06": "0.00 0.03 1.00"}, {"nucleus": "²⁹Si", "count": 6, "place_Å": "-1.55 2.68 -0.04", "from_the_nearest_atom_with_the_most_spin_Å": 3.21, "neighbours": "4 C at 1.85 to 1.90 Å", "spin_on_each_atom": {"HSE06": 0.007, "DD-PBE0": 0.007, "r²SCAN": 0.007, "PBEsol": 0.009, "PBEsol on the mesh": 0.009}, "spin_in_its_sphere_in_HSE06": {"s": 0.002, "p": 0.001, "d": 0.001}, "isotropic_a_MHz": {"HSE06": -7.71, "DD-PBE0": -7.45, "r²SCAN": -7.57, "PBEsol": -7.18, "PBEsol on the mesh": -6.69}, "axial_b_MHz": {"HSE06": -0.44, "DD-PBE0": -0.43, "r²SCAN": -0.42, "PBEsol": -0.41, "PBEsol on the mesh": -0.39}, "principal_values_in_HSE06_MHz": [-8.59, -7.32, -7.22], "axis_of_b_in_HSE06": "0.81 -0.57 -0.13"}, {"nucleus": "¹³C", "count": 1, "place_Å": "0.00 0.00 2.19", "from_the_nearest_atom_with_the_most_spin_Å": 3.07, "neighbours": "1 C at 1.32 Å and 3 Si at 1.92 Å", "spin_on_each_atom": {"HSE06": 0.093, "DD-PBE0": 0.097, "r²SCAN": 0.091, "PBEsol": 0.102, "PBEsol on the mesh": 0.1}, "spin_in_its_sphere_in_HSE06": {"p": 0.043}, "isotropic_a_MHz": {"HSE06": -4.09, "DD-PBE0": -4.23, "r²SCAN": -1.38, "PBEsol": -3.79, "PBEsol on the mesh": -3.9}, "core's_part_of_a_in_HSE06_MHz": -4.86, "axial_b_MHz": {"HSE06": -1.95, "DD-PBE0": -1.96, "r²SCAN": -1.9, "PBEsol": -1.93, "PBEsol on the mesh": -1.86}, "principal_values_in_HSE06_MHz": [-7.99, -2.14, -2.14], "axis_of_b_in_HSE06": "0.00 0.00 1.00"}, {"nucleus": "¹³C", "count": 3, "place_Å": "0.00 1.97 -0.76", "from_the_nearest_atom_with_the_most_spin_Å": 1.97, "neighbours": "3 Si at 1.85 to 1.86 Å and 1 V at 1.97 Å", "spin_on_each_atom": {"HSE06": 0.067, "DD-PBE0": 0.075, "r²SCAN": 0.077, "PBEsol": 0.087, "PBEsol on the mesh": 0.09}, "spin_in_its_sphere_in_HSE06": {"p": 0.028}, "isotropic_a_MHz": {"HSE06": -3.0, "DD-PBE0": -1.58, "r²SCAN": 3.13, "PBEsol": 0.53, "PBEsol on the mesh": 0.74}, "core's_part_of_a_in_HSE06_MHz": -3.17, "axial_b_MHz": {"HSE06": 3.78, "DD-PBE0": 3.87, "r²SCAN": 4.02, "PBEsol": 3.87, "PBEsol on the mesh": 3.95}, "principal_values_in_HSE06_MHz": [-7.56, -6.0, 4.57], "axis_of_b_in_HSE06": "0.00 -0.41 0.91"}, {"nucleus": "¹³C", "count": 6, "place_Å": "-1.57 2.68 -3.22", "from_the_nearest_atom_with_the_most_spin_Å": 3.89, "neighbours": "4 Si at 1.85 to 1.89 Å", "spin_on_each_atom": {"HSE06": 0.011, "DD-PBE0": 0.012, "r²SCAN": 0.013, "PBEsol": 0.014, "PBEsol on the mesh": 0.014}, "spin_in_its_sphere_in_HSE06": {"s": 0.001, "p": 0.006}, "isotropic_a_MHz": {"HSE06": 3.66, "DD-PBE0": 3.67, "r²SCAN": 4.26, "PBEsol": 3.71, "PBEsol on the mesh": 3.82}, "core's_part_of_a_in_HSE06_MHz": -0.57, "axial_b_MHz": {"HSE06": 0.76, "DD-PBE0": 0.79, "r²SCAN": 0.82, "PBEsol": 0.85, "PBEsol on the mesh": 0.84}, "principal_values_in_HSE06_MHz": [5.17, 2.96, 2.83], "axis_of_b_in_HSE06": "0.64 -0.40 0.66"}], "agreement_between_methods": {"about": "Each is against HSE06. The overlap is 1 − Σ|s − s′|/Σ(|s| + |s′|) over all atoms, and is 1 where their spins are the same. The counts and the mean are over the shells above that have a principal value of 5 MHz or more in HSE06, and the mean is of the changes' sizes, in the principal value whose axis lies nearest to that of HSE06's largest.", "DD-PBE0": {"overlap_of_the_atoms'_spins": 0.96, "shells_with_the_same_sign_of_a": "7 of 7", "same_strongest_shell": false, "mean_change_in_the_largest_principal_value_percent": 6}, "r²SCAN": {"overlap_of_the_atoms'_spins": 0.93, "shells_with_the_same_sign_of_a": "5 of 7", "same_strongest_shell": true, "mean_change_in_the_largest_principal_value_percent": 40}, "PBEsol": {"overlap_of_the_atoms'_spins": 0.89, "shells_with_the_same_sign_of_a": "5 of 7", "same_strongest_shell": false, "mean_change_in_the_largest_principal_value_percent": 14}}, "host_crystal": {"space_group": "P6_3mc", "primitive_cell_Å": ["3.0779 0.0000 0.0000", "-1.5390 2.6655 0.0000", "0.0000 0.0000 10.0772"], "supercell_matrix": [[0, 4, 0], [2, -1, -1], [-5, -2, 0]], "nearest_image_Å": 12.3}, "run_times": ["a rough start in PBEsol or PBEsol+U, an HSE06 relaxation, and the couplings in HSE06 and then in the three other methods, and in PBEsol on a mesh, in VASP (161 atoms): 16,582 s on 16 vCPUs (AMD EPYC).", "a rough start in PBEsol or PBEsol+U and an HSE06 relaxation of the other state, in VASP (161 atoms): 6,081 s on 16 vCPUs (AMD EPYC)."]}